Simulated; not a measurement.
{"formula": "CsMn2GeI8", "space_group": "C2/m", "property": "Bader charges", "method": {"name": "r²SCAN+U+rVV10 (U = 1.7 eV on Mn), with Bader's analysis of the density", "program": "our DFT code", "known_error": "In our tests on over 100 crystals, our DFT code's and VASP's mean charges of an element differed by 0.01 e in the median, and by about 0.3 e at most, in perchlorates, where our DFT code's match a calculation with all the electrons."}, "notes": ["Sites are numbered by element in the order of the structure's list, and are given only where an element's atoms differ by 0.05 e or more.", "A Bader charge is not an oxidation state: in a salt it's usually smaller, and in an alloy it also counts how the atoms share the space.", "Our own script averages the atoms' charges, and gives any maximum of the density on a bond between two like atoms of a non-metal or metalloid to those atoms.", "Electrons between the atoms, as in an electride, count as an atom's unless the density has a maximum there.", "The values leave out spin–orbit coupling.", "The remaining notes are on the crystal's structure and ground state.", "r²SCAN+U+rVV10 can choose the wrong magnetic order, or give one to a crystal that really has none."], "caution": "The crystal's structure or ground state is in some doubt; see the notes after the results.", "values": {"mean_charges_e": {"Cs": 0.85, "Mn": 1.16, "Ge": 0.82, "I": -0.5}, "charges_of_unlike_sites_e": {"I1": -0.43, "I2": -0.62, "I3": -0.47}, "mean_basin_volumes_Å3": {"Cs": 41.5, "Mn": 16.5, "Ge": 17.3, "I": 48.3}}, "structure": {"cell": {"a": 11.937, "b": 8.11, "c": 10.353, "beta": 100.93}, "sites": [["Cs", "2a", 0, 0, 0], ["Mn", "4i", 0.3871, 0, 0.7046], ["Ge", "2c", 0, 0, 0.5], ["I", "4i", 0.2342, 0, 0.4741], ["I", "4i", 0.3217, 0, 0.9352], ["I", "8j", 0.0446, 0.2507, 0.7025]], "relaxed_in": "r²SCAN+U+rVV10 (U = 1.7 eV on Mn)", "starting_structure": "a calculated one from the Alexandria database"}, "ground_state": {"method": "r²SCAN+U+rVV10", "program": "our DFT code", "energy_above_hull_meV_per_atom": 115, "magnetic_order": "ferromagnetic"}, "notes_on_the_results": {"notes": ["The basins leave out 3% of the cell, where the density is under 0.001 electrons per bohr³.", "The remaining notes are on the crystal's structure and ground state.", "The crystal comes out as a metal with its U, which suits insulators: a U favours moments, and an order of charges or orbitals that would open a gap can be missed.", "Spin–orbit coupling takes the ground state's density of states at the Fermi level from 0.14 to 0.20 per eV per atom."]}, "run_times": {"this_property": ["Our DFT code, r²SCAN+U+rVV10 single point with Bader charges (12 atoms, 196 k-points, spin-polarised): 1.7 min on 16 vCPUs (AMD EPYC)."]}}